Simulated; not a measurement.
{"formula": "Ra3Mg2As4", "space_group": "C2/m", "property": "optical response and colour of a metal", "method": {"name": "r²SCAN+rVV10", "program": "dft", "known_error": "In our tests on 21 metals, its reflectance near 633 nm missed the measured one by 4 percentage points in the median, but by 19 to 28 in copper, TiN and AuAl₂, and in an earlier test by 38 in VN."}, "notes": ["The spectrum is that of independent particles, without local fields or spin–orbit coupling. The free electrons' damping isn't calculated, but taken as 0.1 eV. The transitions between bands are smeared by 0.1 eV, and their lifetimes, which would smooth peaks and dips, are left out.", "A reflectance is a flat surface's at normal incidence, and the colour is that of its mirror reflection in daylight. They and ε are means over polarisations. The film is free-standing and has that mean ε, and the sunlight is AM1.5G. The sphere is far smaller than the wavelength, and a value for a range is a mean over photon energy.", "The remaining notes are on the crystal's structure and ground state.", "Nearly all the compounds of Ra from which the hull is built are copies of like elements' compounds, so a missing competing phase is likelier than usual."], "caution": "Some of these results are doubtful; see the notes after them.", "values": {"unscreened_plasma_energy_of_free_electrons_eV": null, "polarisation_of_plasmon_and_onset": "none, as they are those of the mean ε", "lowest_plasmon_eV": null, "interband_onset_eV": null, "reflectance_percent": {"450 nm": 36, "550 nm": 34, "633 nm": 31, "650 nm": 31}, "permittivity_at_633_nm": {"ε1": 12, "ε2": 2.8}, "interband_ε2": {"0.5 eV": 0.73, "0.75 eV": 0.85, "1 eV": 0.8, "1.25 eV": 1.0, "1.5 eV": 1.5, "2 eV": 2.9, "3 eV": 9.7, "5 eV": 8.6}, "colour_CIELAB": {"L*": 64, "a*": -2, "b*": -4, "C*": 4}, "sunlight_absorbed_by_an_opaque_piece_percent": 70, "daylight_through_a_10_nm_film_percent": 52, "width_of_hyperbolic_range_eV": 0.0, "absorption_of_a_small_sphere_in_water_um2_per_um3": {"400 to 700 nm": 5.7, "700 to 1350 nm": 0.97}, "mean_interband_ε2_from_800_to_2500_nm": 0.97}, "structure": {"cell": {"a": 17.557, "b": 4.641, "c": 7.466, "beta": 112.66}, "sites": [["Ra", "2a", 0, 0, 0], ["Ra", "4i", 0.1405, 0, 0.5624], ["Mg", "4i", 0.323, 0, 0.0276], ["As", "4i", 0.2067, 0, 0.1733], ["As", "4i", 0.4851, 0, 0.3215]], "relaxed_in": "r²SCAN+rVV10", "starting_structure": "a guess, made by putting other elements into another crystal's structure, with its cell estimated from like compounds, by learned potentials and a fit to DFT's volumes"}, "ground_state": {"method": "r²SCAN+rVV10", "program": "dft", "energy_above_hull_meV_per_atom": 4, "magnetic_order": "none"}, "notes_on_the_results": {"notes": ["In this method it is a semimetal, whose few free carriers depend on how the Fermi level is smeared. Their plasma energy comes out about 0.5 eV (0.6 along c, 0.6 along b and 0.2 perpendicular to the bc plane), which is too rough to count as a value, and the plasmon gets none either.", "Up to 8 eV, the mean ε₂ of the transitions between bands has a local peak of 14 at 3.8 eV. It is already over 1 at 0.3 eV, the lowest energy that is looked at, so no onset is given. But it falls under 1 higher up. Counting only energies below 5 eV, it stays there longest from 0.33 eV, and that stretch ends at 1.20 eV.", "At 633 nm, depending on the polarisation, the reflectance runs from 29 to 33%, a contrast of 4 points.", "The absorption of a small sphere of it in water has no strong, clear peak between 0.5 and 5 eV, but rises to 53 μm² per μm³ by 5 eV. The sphere's plasmon needs ε₁ near −3.5 and a small ε₂.", "From 4.34 eV to 5.54 eV, ε₁ is negative for one polarisation and positive for another. But to count as hyperbolic it has to be larger in size than ε₂ in both, and no such range is 0.05 eV wide. Within that stretch it comes nearest at 4.80 eV, where ε is −2.3 + 9.8i at 38° from c and 2.0 + 8.5i at 16° from a.", "The remaining notes are on the crystal's structure and ground state.", "The ground state's bands, in r²SCAN+rVV10, touch or overlap only slightly, and that functional can close a real gap."]}, "run_times": {"this_property": ["r²SCAN+rVV10 single point with independent-particle optics (9 atoms, 135 k-points, 91 empty bands, k·p interpolation between the k-points): 8.5 min on 16 vCPUs (AMD EPYC)."]}}